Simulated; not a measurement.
{"series": "Mn in place of an atom near conductors' faces", "what_changes": "the face and the site", "about": "These values are gathered from the members' own records, and the series may have further members that aren't given here. A pair of members is compared in the methods that have both. The methods disagree on it if two put it in opposite orders, each by more than any stated margin, and it's otherwise too close to tell if one is within that margin. Signs are counted likewise. A percentage is null where the mean size is within the margin. Agreement between methods doesn't show that they're right.", "quantities": [{"quantity": "the formation energy at the inner site, in eV", "methods_and_checks": ["Plane-wave PAW DFT in VASP 6.6.1, with its usual datasets at 450 eV. rev-vdW-DF2 made the structures, from the proposals of the learned potential PET-MAD. RPBE, BEEF-vdW and r²SCAN+rVV10 are single points on those, with all lengths scaled to each one's own lattice. The face is an ideal one, in a small cell with no other defect, and energies are electronic unless they say otherwise. The outer site is that element's outermost, and the inner one the deepest that was calculated on the same sublattice, each with its depth under the face's outermost atoms. B, C, N, O, P, S, the halogens, Ga, As, In and Sb are counted from their hydrides less H2, H from H2, Mn from its free atom, and the rest from their solids. Our check against measurements, mostly quoted ones, had only lone atoms in pure metals, with no halogen and only two on a lattice site. It added the interstitials' zero-point energies. For the deepest H's energy against the enthalpy of solution in the bulk, in 14 cases (H), rev-vdW-DF2 was off by a mean 0.11 eV (24% of their mean size), and by 21% in the changes between them, which met our mark. The first figure is 42% in RPBE, 52% in BEEF-vdW and 23% in r²SCAN+rVV10. For the face's state against the deepest, beside the enthalpy of segregation, in 15 cases (C, S, Si and H), rev-vdW-DF2 was off by a mean 0.29 eV (23% of their mean size), and by 56% in the changes between them, which missed our mark. The first figure is 25% in RPBE, 25% in BEEF-vdW and 30% in r²SCAN+rVV10. Those on a lattice site were off by 0.70 eV (50%) and 0.75 eV (79%), against measurements that we had marked beforehand as weak."], "members": [{"member": "Al at 0.0 and 4.7 Å in Al(111)", "rev-vdW-DF2": -4.28, "RPBE": -3.69, "BEEF-vdW": -3.84, "r²SCAN+rVV10": -3.98}, {"member": "Cu at 0.0 and 3.7 Å in Cu(110)", "rev-vdW-DF2": -3.38, "RPBE": -2.9, "BEEF-vdW": -2.93, "r²SCAN+rVV10": -3.3}, {"member": "Cu at 0.0 and 4.1 Å in Cu(111)", "rev-vdW-DF2": -3.43, "RPBE": -2.96, "BEEF-vdW": -2.98, "r²SCAN+rVV10": -3.36}, {"member": "Cu at 0.0 and 5.4 Å in Cu(100)", "rev-vdW-DF2": -3.45, "RPBE": -2.96, "BEEF-vdW": -3.0, "r²SCAN+rVV10": -3.36}, {"member": "Ir at 0.0 and 3.8 Å in Ir(100)", "rev-vdW-DF2": -4.37, "RPBE": -3.81, "BEEF-vdW": -3.84, "r²SCAN+rVV10": -4.24}, {"member": "Ir at 0.0 and 4.4 Å in Ir(111)", "rev-vdW-DF2": -4.51, "RPBE": -3.92, "BEEF-vdW": -3.96, "r²SCAN+rVV10": -4.34}, {"member": "Ir at 0.0 and 4.6 Å in Ir(211)", "note": "The state at 2.2 Å has a moment in r²SCAN+rVV10 that differs from rev-vdW-DF2's by over 0.8 μB, so that method's structure may differ too.", "rev-vdW-DF2": -4.44, "RPBE": -3.86, "BEEF-vdW": -3.91, "r²SCAN+rVV10": -4.28}, {"member": "Mo at 0.0 and 4.0 Å in Mo(321)", "note": "The state at 4.0 Å has a moment in r²SCAN+rVV10 that differs from rev-vdW-DF2's by over 0.8 μB, so that method's structure may differ too.", "rev-vdW-DF2": -3.39, "RPBE": -2.79, "BEEF-vdW": -2.87, "r²SCAN+rVV10": -3.02}, {"member": "Mo at 0.0 and 4.4 Å in Mo(110)", "rev-vdW-DF2": -3.39, "RPBE": -2.8, "BEEF-vdW": -2.87, "r²SCAN+rVV10": -3.06}, {"member": "Mo at 0.0 and 5.2 Å in Mo(111)", "note": "The state at 0.7 Å has a moment in r²SCAN+rVV10 that differs from rev-vdW-DF2's by over 0.8 μB, so that method's structure may differ too. The state at 0.7 Å has almost no net moment in rev-vdW-DF2, and a second start, from scratch, found no lower state. The state at 2.5 Å has a moment in RPBE, BEEF-vdW and r²SCAN+rVV10 that differs from rev-vdW-DF2's by over 0.8 μB, so that method's structure may differ too. The state at 2.5 Å has almost no net moment in rev-vdW-DF2, and a second start, from scratch, found no lower state.", "rev-vdW-DF2": -3.3, "RPBE": -2.65, "BEEF-vdW": -2.74, "r²SCAN+rVV10": -2.79}, {"member": "N at 0.0 and 4.3 Å in TiN(100)", "note": "At 0.0 Å the guest lies 1.3 Å off the site, beside or over the vacancy, rather than in it. At 4.3 Å the guest lies 1.0 Å off the site, beside or over the vacancy, rather than in it. 1 of DFT's relaxations failed, so a lower state may have been missed. The state at 2.1 Å has almost no net moment in rev-vdW-DF2, RPBE, BEEF-vdW and r²SCAN+rVV10, and a second start, from scratch, found no lower state. The state at 4.3 Å has almost no net moment in rev-vdW-DF2, RPBE, BEEF-vdW and r²SCAN+rVV10, and a second start, from scratch, found no lower state.", "rev-vdW-DF2": 2.78, "RPBE": 2.74, "BEEF-vdW": 3.03, "r²SCAN+rVV10": 3.97}, {"member": "Ru at 0.0 and 3.9 Å in Ru(10-15)", "note": "The state at 0.8 Å has a moment in r²SCAN+rVV10 that differs from rev-vdW-DF2's by over 0.8 μB, so that method's structure may differ too. The state at 2.3 Å has a moment in r²SCAN+rVV10 that differs from rev-vdW-DF2's by over 0.8 μB, so that method's structure may differ too. ", "rev-vdW-DF2": -3.9, "RPBE": -3.25, "BEEF-vdW": -3.34, "r²SCAN+rVV10": -3.47}, {"member": "Ru at 0.0 and 4.2 Å in Ru(0001)", "rev-vdW-DF2": -3.85, "RPBE": -3.19, "BEEF-vdW": -3.28, "r²SCAN+rVV10": -3.39}, {"member": "Ru at 0.0 and 4.4 Å in Ru(10-11)", "rev-vdW-DF2": -3.88, "RPBE": -3.21, "BEEF-vdW": -3.31, "r²SCAN+rVV10": -3.41}, {"member": "Ru at 0.0 and 4.6 Å in Ru(10-10)", "note": "The clean slab is a magnet in r²SCAN+rVV10, by 0.20 eV, with 5.9 μB, which may be that method's own error. Its formation energies are counted from that form. Each state is the lowest of its starts in that method, one of them with a moment on every atom, and other magnetic orders may be lower. The state at 0.0 Å has a moment in r²SCAN+rVV10 that differs from rev-vdW-DF2's by over 0.8 μB, so that method's structure may differ too. The state at 0.7 Å has a moment in r²SCAN+rVV10 that differs from rev-vdW-DF2's by over 0.8 μB, so that method's structure may differ too. The state at 3.0 Å has a moment in r²SCAN+rVV10 that differs from rev-vdW-DF2's by over 0.8 μB, so that method's structure may differ too. The state at 4.6 Å has a moment in r²SCAN+rVV10 that differs from rev-vdW-DF2's by over 0.8 μB, so that method's structure may differ too.", "rev-vdW-DF2": -3.89, "RPBE": -3.24, "BEEF-vdW": -3.33, "r²SCAN+rVV10": -3.42}, {"member": "Ta at 0.0 and 4.6 Å in Ta(110)", "note": "The state at 0.0 Å has almost no net moment in rev-vdW-DF2 and BEEF-vdW, and a second start, from scratch, found no lower state. The state at 2.2 Å has almost no net moment in rev-vdW-DF2, RPBE, BEEF-vdW and r²SCAN+rVV10, and a second start, from scratch, found no lower state. The state at 4.6 Å has almost no net moment in rev-vdW-DF2, RPBE, BEEF-vdW and r²SCAN+rVV10, and a second start, from scratch, found no lower state.", "rev-vdW-DF2": -3.98, "RPBE": -3.23, "BEEF-vdW": -3.37, "r²SCAN+rVV10": -3.11}, {"member": "Ti at 0.2 and 4.2 Å in TiN(100)"}, {"member": "W at 0.0 and 4.4 Å in W(110)", "rev-vdW-DF2": -3.3, "RPBE": -2.71, "BEEF-vdW": -2.77, "r²SCAN+rVV10": -2.87}]}, {"quantity": "the energy at the outer site over that at the inner, in eV", "methods_and_checks": ["Plane-wave PAW DFT in VASP 6.6.1, with its usual datasets at 450 eV. rev-vdW-DF2 made the structures, from the proposals of the learned potential PET-MAD. RPBE, BEEF-vdW and r²SCAN+rVV10 are single points on those, with all lengths scaled to each one's own lattice. The face is an ideal one, in a small cell with no other defect, and energies are electronic unless they say otherwise. The outer site is that element's outermost, and the inner one the deepest that was calculated on the same sublattice, each with its depth under the face's outermost atoms. B, C, N, O, P, S, the halogens, Ga, As, In and Sb are counted from their hydrides less H2, H from H2, Mn from its free atom, and the rest from their solids. Our check against measurements, mostly quoted ones, had only lone atoms in pure metals, with no halogen and only two on a lattice site. It added the interstitials' zero-point energies. For the deepest H's energy against the enthalpy of solution in the bulk, in 14 cases (H), rev-vdW-DF2 was off by a mean 0.11 eV (24% of their mean size), and by 21% in the changes between them, which met our mark. The first figure is 42% in RPBE, 52% in BEEF-vdW and 23% in r²SCAN+rVV10. For the face's state against the deepest, beside the enthalpy of segregation, in 15 cases (C, S, Si and H), rev-vdW-DF2 was off by a mean 0.29 eV (23% of their mean size), and by 56% in the changes between them, which missed our mark. The first figure is 25% in RPBE, 25% in BEEF-vdW and 30% in r²SCAN+rVV10. Those on a lattice site were off by 0.70 eV (50%) and 0.75 eV (79%), against measurements that we had marked beforehand as weak."], "members": [{"member": "Al at 0.0 and 4.7 Å in Al(111)", "rev-vdW-DF2": 0.39, "RPBE": 0.29, "BEEF-vdW": 0.31, "r²SCAN+rVV10": 0.24}, {"member": "Cu at 0.0 and 3.7 Å in Cu(110)", "rev-vdW-DF2": 0.0, "RPBE": 0.02, "BEEF-vdW": 0.04, "r²SCAN+rVV10": -0.27}, {"member": "Cu at 0.0 and 4.1 Å in Cu(111)", "rev-vdW-DF2": 0.04, "RPBE": 0.05, "BEEF-vdW": 0.05, "r²SCAN+rVV10": -0.13}, {"member": "Cu at 0.0 and 5.4 Å in Cu(100)", "rev-vdW-DF2": 0.1, "RPBE": 0.1, "BEEF-vdW": 0.11, "r²SCAN+rVV10": -0.15}, {"member": "Ir at 0.0 and 3.8 Å in Ir(100)", "rev-vdW-DF2": -0.17, "RPBE": -0.19, "BEEF-vdW": -0.22, "r²SCAN+rVV10": -0.4}, {"member": "Ir at 0.0 and 4.4 Å in Ir(111)", "rev-vdW-DF2": 0.0, "RPBE": -0.03, "BEEF-vdW": -0.06, "r²SCAN+rVV10": -0.26}, {"member": "Ir at 0.0 and 4.6 Å in Ir(211)", "note": "The state at 2.2 Å has a moment in r²SCAN+rVV10 that differs from rev-vdW-DF2's by over 0.8 μB, so that method's structure may differ too.", "rev-vdW-DF2": -0.37, "BEEF-vdW": -0.39, "r²SCAN+rVV10": -0.66}, {"member": "Mo at 0.0 and 4.0 Å in Mo(321)", "note": "The state at 4.0 Å has a moment in r²SCAN+rVV10 that differs from rev-vdW-DF2's by over 0.8 μB, so that method's structure may differ too.", "rev-vdW-DF2": -0.61, "RPBE": -0.64, "BEEF-vdW": -0.68}, {"member": "Mo at 0.0 and 4.4 Å in Mo(110)", "RPBE": -0.5, "r²SCAN+rVV10": -0.63}, {"member": "Mo at 0.0 and 5.2 Å in Mo(111)", "note": "The state at 0.7 Å has a moment in r²SCAN+rVV10 that differs from rev-vdW-DF2's by over 0.8 μB, so that method's structure may differ too. The state at 0.7 Å has almost no net moment in rev-vdW-DF2, and a second start, from scratch, found no lower state. The state at 2.5 Å has a moment in RPBE, BEEF-vdW and r²SCAN+rVV10 that differs from rev-vdW-DF2's by over 0.8 μB, so that method's structure may differ too. The state at 2.5 Å has almost no net moment in rev-vdW-DF2, and a second start, from scratch, found no lower state.", "rev-vdW-DF2": -0.66, "RPBE": -0.72, "BEEF-vdW": -0.75, "r²SCAN+rVV10": -0.99}, {"member": "N at 0.0 and 4.3 Å in TiN(100)", "note": "At 0.0 Å the guest lies 1.3 Å off the site, beside or over the vacancy, rather than in it. At 4.3 Å the guest lies 1.0 Å off the site, beside or over the vacancy, rather than in it. 1 of DFT's relaxations failed, so a lower state may have been missed. The state at 2.1 Å has almost no net moment in rev-vdW-DF2, RPBE, BEEF-vdW and r²SCAN+rVV10, and a second start, from scratch, found no lower state. The state at 4.3 Å has almost no net moment in rev-vdW-DF2, RPBE, BEEF-vdW and r²SCAN+rVV10, and a second start, from scratch, found no lower state.", "rev-vdW-DF2": -2.62, "RPBE": -2.71, "BEEF-vdW": -2.79, "r²SCAN+rVV10": -3.46}, {"member": "Ru at 0.0 and 3.9 Å in Ru(10-15)", "note": "The state at 0.8 Å has a moment in r²SCAN+rVV10 that differs from rev-vdW-DF2's by over 0.8 μB, so that method's structure may differ too. The state at 2.3 Å has a moment in r²SCAN+rVV10 that differs from rev-vdW-DF2's by over 0.8 μB, so that method's structure may differ too. ", "rev-vdW-DF2": -0.43, "RPBE": -0.48, "BEEF-vdW": -0.5, "r²SCAN+rVV10": -0.89}, {"member": "Ru at 0.0 and 4.2 Å in Ru(0001)", "rev-vdW-DF2": -0.22, "RPBE": -0.31, "BEEF-vdW": -0.31, "r²SCAN+rVV10": -0.61}, {"member": "Ru at 0.0 and 4.4 Å in Ru(10-11)", "rev-vdW-DF2": -0.31, "RPBE": -0.4, "BEEF-vdW": -0.4, "r²SCAN+rVV10": -0.75}, {"member": "Ru at 0.0 and 4.6 Å in Ru(10-10)", "note": "The clean slab is a magnet in r²SCAN+rVV10, by 0.20 eV, with 5.9 μB, which may be that method's own error. Its formation energies are counted from that form. Each state is the lowest of its starts in that method, one of them with a moment on every atom, and other magnetic orders may be lower. The state at 0.0 Å has a moment in r²SCAN+rVV10 that differs from rev-vdW-DF2's by over 0.8 μB, so that method's structure may differ too. The state at 0.7 Å has a moment in r²SCAN+rVV10 that differs from rev-vdW-DF2's by over 0.8 μB, so that method's structure may differ too. The state at 3.0 Å has a moment in r²SCAN+rVV10 that differs from rev-vdW-DF2's by over 0.8 μB, so that method's structure may differ too. The state at 4.6 Å has a moment in r²SCAN+rVV10 that differs from rev-vdW-DF2's by over 0.8 μB, so that method's structure may differ too.", "rev-vdW-DF2": -0.5, "RPBE": -0.55, "BEEF-vdW": -0.56}, {"member": "Ta at 0.0 and 4.6 Å in Ta(110)", "note": "The state at 0.0 Å has almost no net moment in rev-vdW-DF2 and BEEF-vdW, and a second start, from scratch, found no lower state. The state at 2.2 Å has almost no net moment in rev-vdW-DF2, RPBE, BEEF-vdW and r²SCAN+rVV10, and a second start, from scratch, found no lower state. The state at 4.6 Å has almost no net moment in rev-vdW-DF2, RPBE, BEEF-vdW and r²SCAN+rVV10, and a second start, from scratch, found no lower state.", "rev-vdW-DF2": 0.12, "RPBE": 0.07, "BEEF-vdW": 0.05, "r²SCAN+rVV10": -0.04}, {"member": "Ti at 0.2 and 4.2 Å in TiN(100)"}, {"member": "W at 0.0 and 4.4 Å in W(110)", "rev-vdW-DF2": -0.55, "RPBE": -0.55, "BEEF-vdW": -0.61, "r²SCAN+rVV10": -0.68}]}]}